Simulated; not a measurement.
{"formula": "MgZnSe2", "space_group": "Pmn2_1", "property": "point defect", "of": {"defect": "interstitial Se"}, "method": {"name": "r²SCAN+rVV10 supercell at one k-point, searched from several starting structures in PBEsol, corrected for its size, and set against HSE06's band edges", "program": "VASP 6.6.1, with our DFT code for the band edges and the permittivity, and pydefect 0.10.1 for the correction", "known_error": "This sort of defect wasn't checked systematically, but donors' levels deeper than 0.1 eV were 0.4 eV from measured ones on average, and anion vacancies' 0.6 eV; formation energies were 0.5 eV off for Schottky and Frenkel pairs, nearly all in halides, and a like calculation of neutral oxygen vacancies was 0.8 eV off."}, "notes": ["Charges from +2 to −2 were calculated, in a supercell of 48 atoms whose images lie 9.8 Å apart. There, at one mean-value k-point, away from Γ, VASP relaxed 16 defect structures with PBEsol, and then, with r²SCAN+rVV10, the best at each charge that the defect held. A relaxation stops, often at its first step in the second functional, once it is predicted to gain under 4 meV more in the first or 8 meV in the second, and that gain is counted. One that runs out of steps may have up to 50 meV left. The size correction (after Kumagai and Oba) uses a static permittivity of 7.6 to 8.2 by axis.", "The remaining notes are on the crystal's structure and ground state.", "The gap in r²SCAN+rVV10 is typically 20 to 30% too narrow, by our tests."], "caution": "Some of these results are doubtful; see the notes after them.", "structure": {"cell": {"a": 4.079, "b": 7.131, "c": 6.657}, "sites": [["Mg", "2a", 0, 0.0864, 0], ["Zn", "2a", 0, 0.4209, 0.499], ["Se", "2a", 0, 0.0958, 0.6168], ["Se", "2a", 0, 0.4262, 0.129]], "relaxed_in": "r²SCAN+rVV10", "starting_structure": "a calculated one from the Alexandria database"}, "values": {"host_band_gap_eV": 3.01, "stable_charges": [1, 0, -2], "transition_levels": [{"charges": "+1/0", "above_valence_band_eV": 0.53, "below_conduction_band_eV": 2.48}, {"charges": "0/-2", "above_valence_band_eV": 2.72, "below_conduction_band_eV": 0.29}], "formation_energy_with_fermi_level_at_valence_band_top_eV": {"+2": 1.13, "+1": 0.94, "0": 1.47, "-1": 4.44, "-2": 6.91}, "formation_energy_with_fermi_level_in_mid_gap_eV": 1.47, "growth_for_these_energies": {"favours_the_defect": "most", "chemical_potentials_from_elements_at_0_K_eV": {"Se": -0.07}, "in_equilibrium_with": ["the phases into which the crystal would decompose, in its place", "solid MgSe from the Materials Project", "solid MgSe₂ from the Materials Project"]}, "opposite_growth": {"chemical_potentials_from_elements_at_0_K_eV": {"Se": -1.66}, "in_equilibrium_with": ["the phases into which the crystal would decompose, in its place", "elemental Zn", "solid ZnSe from the Materials Project"], "adds_to_formation_energy_eV": 1.59}, "unpaired_electrons": {"+1": 1, "0": 0, "-2": 0}, "capture_of_a_carrier": {"charge_before": -2, "captures": "hole", "zero_phonon_line_eV": 2.46, "relaxation_energy_eV": 0.76, "mean_phonon_energy_meV": 18, "huang_rhys_factor": null, "classical_barrier_to_nonradiative_capture_eV": 0.96, "emission_peak_if_radiative_eV": 1.7, "emission_width_at_300_K_eV": 0.48}}, "ground_state": {"method": "r²SCAN+rVV10", "program": "our DFT code", "energy_above_hull_meV_per_atom": 27, "magnetic_order": "none"}, "notes_on_the_results": {"notes": ["Aligned by the mean electrostatic potential, HSE06's valence-band top lies 0.34 eV below r²SCAN+rVV10's, and its conduction-band bottom 0.18 eV above r²SCAN+rVV10's, whose gap is 2.50 eV with the supercell's settings. Unless it is said below, a deep level stays put while those edges move, so its depth changes by that edge's shift.", "The level (0/−2) takes more than one electron at once (negative U), and there the charge −1 lies 0.26 eV higher.", "At a charge of −2, it has 3 Mg at 2.57 to 2.67 Å, 3 Zn at 2.65 to 2.72 Å and 3 Se at 3.07 Å. At a charge of 0, it has 1 Zn at 2.36 Å, 1 Se at 2.42 Å and 1 Mg at 2.64 Å, and one Se atom has moved 1.2 Å away from it. At a charge of +1, with one unpaired electron and 62% of the atoms' spin on two Se, it has 1 Se at 2.36 Å, 1 Zn at 2.43 Å and 1 Mg at 2.78 Å, and one Se atom has moved 1.2 Å away from it.", "At a charge of +2 it or the atoms near it can rearrange, but the best such structure that was found misses being stable by 0.19 eV where it comes nearest: it has 3 Se at 2.54 to 2.63 Å, 2 Mg at 2.76 Å and 1 Zn at 2.77 Å.", "These energies put the crystal 27 meV per atom above its competing phases of other formulas, which is within the functional's error, so it is taken as level with them, which narrows the chemical potentials' range or fixes them. From its element at 0 K, whatever else that would form, it costs 0.07 eV less.", "At a charge of −2 the defect can capture a hole from the valence-band top, which frees 2.46 eV. The atoms then move, by 15.4 amu^½ Å in mass-weighted distance, and give 0.76 eV to phonons, so the emission peaks at 1.70 eV. Of that relaxation, 0.09 eV is the correction for the cell's size, mostly for the ions' polarisation beyond it. The motion and its forces are only those within the cell. By the forces that set off that motion, the phonons' mean energy is 18 meV, and so the Huang–Rhys factor is 42. That makes the band 0.28 eV wide at half its height in the cold, and 0.48 eV at 300 K. The two states' parabolas cross 0.96 eV up, which is the classical barrier to capture without light. Any error in HSE06's gap passes into these energies. This capture is at the level (−1/−2), 2.46 eV above the valence-band top and 0.55 eV below the conduction-band bottom. That isn't among the levels above, since the state at a charge of −1 misses being stable by 0.26 eV where it comes nearest. In that state, with one unpaired electron and 69% of the atoms' spin on two Se, it has 2 Zn at 2.37 to 2.85 Å, 2 Mg at 2.58 to 2.78 Å and 1 Se at 2.86 Å, and one Se atom has moved 1.4 Å away from it. Stiff modes rule the phonons' mean energy, and far softer ones the atoms' motion, so that Huang–Rhys factor can't be trusted. In our tests in GaN, this method's emission peaks were 0.15 to 0.9 eV too low.", "That near the conduction-band bottom, and at so high a charge, (0/−2) may not lie in the gap at all, given the error of the correction for the cell's size.", "Each charge's spin was chosen at a k-point that splits degenerate levels, and in PBEsol unless another came close there, so a higher one may be the true one. Only its likeliest places were calculated, so a lower one may have been missed. Only the nearest neighbours are listed, so longer bonds may be left out. HSE06 often makes so wide a gap too narrow, by a few tenths of an eV or, in the widest, by over 2 eV, so levels may lie further from one edge or both than is given, and one just inside the true gap may be missed. The edges' error also passes into the formation energies of charged states, and of those with a shallow or localised carrier.", "Another form of this crystal is 3 meV per atom lower, so this one may be unstable to a distortion that this supercell can't hold."]}, "run_times": {"this_property": ["Our DFT code, r²SCAN single point, 2 runs (8 atoms): 9 s (54 k-points) and 15 s (192 k-points) on 4 vCPUs (AMD EPYC).", "Our DFT code, r²SCAN single point with band energies, 3 runs (8 atoms): from 8 s (54 k-points, bands at 4 k-points) to 15 s (108 k-points, bands at 4 k-points) on 4 vCPUs (AMD EPYC), summing to 37 s.", "Our DFT code, HSE06 single point (8 atoms, 54 k-points): 28 s on 16 vCPUs (AMD EPYC).", "Our DFT code, r²SCAN DFPT Γ-point phonons, permittivity and Born charges with their ground state (8 atoms, 90 k-points, further k-points of its own for the field's response): 63 s on 16 vCPUs (AMD EPYC).", "pydefect, finite-size charge corrections, 24 runs: 2 to 3 s each on 4 vCPUs (AMD EPYC), summing to 55 s.", "Its runs, timed or not, include those on the perfect crystal, and any on an element, but not those behind its hull of competing phases."]}}